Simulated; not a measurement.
{"formula": "Nb2NiRuSn2", "space_group": "I-42d", "property": "Mössbauer parameters", "of": {"nucleus": "99Ru"}, "method": {"name": "r²SCAN", "program": "dft", "known_error": "In our tests its isomer shifts missed 11 measured ones by 0.06 mm/s on average, of a range of 1.9."}, "notes": ["The parameters are for atoms at rest. Velocities are for the γ ray of 89.4 keV. The coupling is eQVzz, for the excited level's tabulated quadrupole moment Q of +231 mb (Stone, IAEA, INDC(NDS)-0833, 2021).", "The isomer shift is against Ru metal, from the density at the nucleus by a straight line that is fitted to the measured shifts of 11 sites. Four of those are complex ions, which we calculated in salts of our own choice. We haven't compared this nucleus's calculated couplings with measured ones.", "Spin–orbit coupling is left out, which can move the gradients at and beside Sn. In our tests it moved some heavy elements' by next to nothing, and Bi's in Bi₂Se₃ by over half.", "The remaining notes are on the crystal's structure and ground state.", "In an intermetallic compound, boride, carbide or silicide of a transition metal, the gap in r²SCAN can be too wide as well as too narrow."], "structure": {"cell": {"a": 6.085, "c": 12.134}, "sites": [["Nb", "8d", 0.2532, 0.25, 0.125], ["Ni", "4a", 0, 0, 0], ["Ru", "4b", 0, 0, 0.5], ["Sn", "8d", 0.7626, 0.25, 0.125]], "relaxed_in": "r²SCAN", "starting_structure": "a calculated one from the Open Quantum Materials Database"}, "values": {"sites": {"Ru": {"isomer_shift_mm_per_s": -0.02, "quadrupole_coupling_mm_per_s": 0.11, "Vzz_1e21_V_per_m2": 1.46, "asymmetry": 0, "Vzz_axis": "along c"}}}, "ground_state": {"method": "r²SCAN", "program": "dft", "energy_above_hull_meV_per_atom": 0, "magnetic_order": "none"}, "notes_on_the_results": {"notes": ["By Löwdin's projections, Ru's d orbitals hold 7.43 electrons, and dxy + dx²−y² − (dxz + dyz)/2 − dz² is +0.03, with z along the axis of Vzz. These counts move charge from anions to cations, so they compare only between sites with like neighbours, and to about 0.03 electron. A positive imbalance makes Vzz more positive, but uneven p orbitals, which aren't counted, often outweigh it."]}, "run_times": {"this_property": ["r²SCAN single point with electric field gradients (12 atoms, 200 k-points): 28 s on 4 vCPUs (AMD EPYC).", "r²SCAN single point (12 atoms, 200 k-points): 39 s on 4 vCPUs (AMD EPYC).", "Together these used 4.5 vCPU-minutes."]}}